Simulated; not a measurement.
{"formula": "NbFeB", "space_group": "P-62m", "property": "phonon-limited electrical resistivity", "method": {"name": "An attempt at harmonic phonons and their coupling to each spin's electrons by linear response in PBEsol, without spin–orbit coupling", "program": "dft", "known_error": "It leaves out magnons and disorder of the spins, and in our tests it gave 0.24 to 0.79 times the measured resistivities of seven magnets that are ordered at 300 K, and Fe's current a polarisation of 21%, against 77% measured in a film (arXiv:2412.20531)."}, "notes": ["It's in PBEsol since we don't run r²SCAN's linear response on magnets.", "The remaining notes are on the crystal's structure and ground state.", "A real form can lie above another if it is made at high pressure or temperature. DFT can also misrank two forms, as r²SCAN puts rutile above anatase, and hcp Co above bcc.", "r²SCAN puts the magnetic metals Cr, Fe and Co too low in energy beside many of their compounds, so one that has been made can seem unstable, most of all where that element is among its competing phases.", "r²SCAN can give a metal moments that are too large, or that the real one lacks, and can choose the wrong order."], "caution": "Some of these results are doubtful; see the notes after them.", "structure": {"cell": {"a": 6.036, "c": 3.172}, "sites": [["Nb", "3f", 0.4094, 0, 0], ["Fe", "3g", 0.7569, 0, 0.5], ["B", "1a", 0, 0, 0], ["B", "2d", "1/3", "2/3", 0.5]], "relaxed_in": "r²SCAN", "starting_structure": "a calculated one from the Materials Project"}, "values": {"resistivity_300K_microohm_cm": null}, "ground_state": {"method": "r²SCAN", "program": "dft", "energy_above_hull_meV_per_atom": 62, "magnetic_order": "ferrimagnetic"}, "notes_on_the_results": {"notes": ["No value is given. PBEsol loses or turns 66% of its moments, so the response would be of another state than the ground state's. Either state may be the real one.", "In PBEsol it has an imaginary harmonic phonon, of 6.7i meV at q = (0, 0.5, 0.5) in the reciprocal axes of the cell that is given. In this magnetic order the crystal may distort, or be held by its atoms' own motion, or the functional may be wrong. In that phonon, Fe has 67% of the atoms' mean square displacement and B 25%. That displacement is 68% along c and 32% in the plane of a and b. Of the mean square motion between Fe and its nearest neighbours (B), 5% is along the bonds and the rest across them. The run stops at the first phonon past about 2.5i meV, so any that it hadn't reached may be more strongly imaginary.", "The run wasn't on the structure given, but on the one to which it relaxes again in PBEsol.", "The remaining notes are on the crystal's structure and ground state.", "Another structure of this formula, one built by analogy in space group Cmcm, lies 9 meV per atom below the crystal.", "A non-collinear magnetic order, of which none was calculated, is likely to be lower.", "In its magnetic order, a distortion shifts atoms by up to 0.01 Å, which is averaged out in the structure that is given."]}, "run_times": {"this_property": ["PBEsol single point, 2 runs (9 atoms, spin-polarised): 7 s (96 k-points) and 67 s (960 k-points) on 4 vCPUs (Intel Xeon).", "PBEsol relaxation (9 atoms, 360 k-points, spin-polarised, 7 steps): 14 s on 16 vCPUs (AMD EPYC).", "PBEsol DFPT electron–phonon coupling with its ground state and Boltzmann resistivity, stopped early after an imaginary phonon (9 atoms, 324 k-points, 12-point q-mesh, spin-polarised): 12 min on 60 vCPUs (Intel Xeon).", "Together these used 12 vCPU-hours."]}}